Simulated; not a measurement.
{"formula": "Zr4RhPd", "space_group": "P4/mmm", "property": "plasma frequency and Fermi velocity", "method": {"name": "r²SCAN", "program": "The DFT code and BoltzTraP2 26.3.1", "known_error": "In our tests on 28 metals, its plasma frequencies missed the measured ones by 13% in the median and were mostly too high, most of all in the magnets Fe and FeSn, at 1.7 and 2.6 times the measured."}, "notes": ["BoltzTraP2 interpolated the bands from 180 irreducible k-points. The sums over the Fermi surface are at 300 K, without spin–orbit coupling. The plasma frequency is Drude's, unscreened. All electrons are taken to have one mean free path λ, which isn't calculated. Correlations that make electrons heavier are left out."], "values": {"plasma_frequency_eV": 4.04, "rms_fermi_velocity_1e5_m_per_s": 4.01, "resistivity_times_mean_free_path_1e-16_ohm_m2": 13.2, "lowest_plasma_frequency_eV": 3.34, "highest_plasma_frequency_eV": 4.34, "resistivity_times_mean_free_path_along_best_axis_1e-16_ohm_m2": 11.7, "resistivity_times_mean_free_path_along_worst_axis_1e-16_ohm_m2": 17.5}, "structure": {"cell": {"a": 3.315, "c": 10.738}, "sites": [["Zr", "2g", 0, 0, 0.3414], ["Zr", "2h", 0.5, 0.5, 0.1516], ["Rh", "1a", 0, 0, 0], ["Pd", "1d", 0.5, 0.5, 0.5]], "relaxed_in": "r²SCAN", "starting_structure": "a calculated one from the Open Quantum Materials Database"}, "ground_state": {"method": "r²SCAN", "program": "dft", "energy_above_hull_meV_per_atom": 3, "magnetic_order": "none"}, "notes_on_the_results": {"notes": ["The plasma frequency is 4.34 eV in the ab plane and 3.34 along c, with a root mean square of 4.04. On their own k-mesh, these sums have 0.76 states per eV and atom at the Fermi level.", "The resistivity times λ is 11.7 × 10⁻¹⁶ Ω m² in the ab plane and 17.5 along c, with a harmonic mean of 13.2."]}, "run_times": {"this_property": ["r²SCAN single point with band energies, 2 runs (6 atoms, 392 k-points): 12 s (bands at 72 k-points) and 16 s (bands at 180 k-points) on 4 vCPUs (AMD EPYC).", "r²SCAN single point with band energies (6 atoms, 392 k-points, bands at 320 k-points): 12 s on 16 vCPUs (AMD EPYC).", "BoltzTraP2, band interpolation and Boltzmann transport, 2 runs (6 atoms, 6 bands): 4 s (72 irreducible k-points) and 4 s (180 irreducible k-points) on 4 vCPUs (Intel Xeon).", "Together these used 5.6 vCPU-minutes."]}}